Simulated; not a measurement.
{"material": "amorphous BeZrO₃ on GaN", "family": "amorphous insulators on GaN and silicon carbide", "design": {"channel": "GaN", "host": "Zr", "guest": "Be", "share": 0.5, "nitrogen": 0}, "what": "one periodic stack of amorphous BeZrO₃ and GaN(0001), with two interfaces", "formula": "Be24Ga120Zr24H18N120O81", "method": "Quenched from the melt with the learned potential PET-MAD, and partly relaxed in r²SCAN with the channel's inner planes held. The barriers use this stack's line-up, HSE06 edges for the channel, and dielectric-dependent PBE0 edges for the vibrating glass. The channel is two mirrored halves, whose backs are capped with hydrogen and face each other across a gap.", "check_against_measurements": {"summary": "Barriers for holes were compared with 18 photoemission values from three groups, mostly of simple oxides on GaN. A change of insulator within one group's values was 0.63 eV off, against 1.03 eV for predicting no change, but among the metal oxides alone it was hardly better than predicting no change. Barriers for electrons failed the same check (1.6 eV off, no better than no change), and oxynitrides, the interface's own dipole and the other properties are unchecked.", "properties": {"barrier for holes": {"bar": "missed, with an error in a change of 0.63 eV, where 0.5 was allowed and predicting no change gives 1.03", "least_change_taken_as_resolved": "0.65 eV"}}, "failed": {"barrier for electrons": "an error in a change of 1.63 eV, against a bar of 0.50 and 1.60 for predicting no change"}}, "known_limit": "Against 12 measured cases on GaN and SiC, ten of this method's conduction edges were within about 0.8 eV, as often high as low. MgO's was about 3 eV too low, and that of an oxide of Al and Ti 1.5 eV too high. So a change in the barrier for electrons between insulators was no better than predicting none.", "caveats": ["By our own rule, a cell is partly crystallised if its cations' strongest Bragg peak is over half a perfect crystal's. Glassy ones have 0.15 to 0.4 of it, and some lie between.", "The hybrid's gaps of these glasses can miss those of real films by about 2 eV either way. Silica's is 9.9 eV against a measured 8.9 (Afanas'ev and Stesmans, 2000), and MgO's barriers on GaN are 2.3 eV for holes and 0.1 for electrons, against a measured 1.2 and 2.8 (Supardan and colleagues, 2019)."], "against_photoemission": "This very pair wasn't compared. In the check's ZrO₂ on GaN, the insulator's conduction edge over the channel's valence edge is 0.32 eV below one group's measured value, and the barrier for holes is 0.75 eV above one group's measured value. This design may miss by another amount.", "quench_ps": 14.1, "partly_crystallised": false, "strongest_bragg_peak_of_the_cations": 0.188, "barriers_ev": {"electrons": 1.722, "holes": 1.178}, "r2scan_gap_at_one_k_point_ev": 2.409, "largest_force_left_ev_angstrom": 0.102, "structure_from_learned_potential": {"lattice_angstrom": [[9.567, 5.524, 0.0], [-9.567, 5.524, 0.0], [0.0, 0.0, 45.062]], "sites_fractional": [["Ga", 0.9934, 0.4982, 0.6239], ["Ga", 0.1679, 0.8394, 0.6232], ["Ga", 0.0007, 0.0041, 0.6197], ["Ga", 0.16, 0.3387, 0.6248], ["Ga", 0.3308, 0.6695, 0.6231], ["Ga", 0.3315, 0.1684, 0.6223], ["Ga", 0.4854, 0.4959, 0.6237], ["Ga", 0.6723, 0.8373, 0.6241], ["Ga", 0.5041, 0.0039, 0.6212], ["Ga", 0.66, 0.3354, 0.623], ["Ga", 0.8317, 0.6721, 0.6199], ["Ga", 0.8336, 0.17, 0.6185], ["N", 0.1617, 0.6687, 0.6102], ["N", 0.3361, 0.0035, 0.608], ["N", 0.1676, 0.1751, 0.6089], ["N", 0.3258, 0.5021, 0.6079], ["N", 0.5027, 0.8351, 0.6095], ["N", 0.4947, 0.3352, 0.6083], ["N", 0.6575, 0.6643, 0.6096], ["N", 0.8331, 0.0009, 0.6068], ["N", 0.6655, 0.1724, 0.6077], ["N", 0.829, 0.5014, 0.6085], ["N", 0.0019, 0.8366, 0.6071], ["N", 0.999, 0.3386, 0.6071], ["Ga", 0.1657, 0.6666, 0.5659], ["Ga", 0.3335, 0.0004, 0.5649], ["Ga", 0.1675, 0.1692, 0.5653], ["Ga", 0.3321, 0.4998, 0.5653], ["Ga", 0.5005, 0.8329, 0.5655], ["Ga", 0.4994, 0.3339, 0.5651], ["Ga", 0.6642, 0.666, 0.5655], ["Ga", 0.8329, 0.9993, 0.5641], ["Ga", 0.6662, 0.1679, 0.5645], ["Ga", 0.8331, 0.4995, 0.5652], ["Ga", 0.0011, 0.8337, 0.5643], ["Ga", 0.0014, 0.3351, 0.5646], ["N", 0.0, 0.5, 0.5508], ["N", 0.1667, 0.8333, 0.5508], ["N", 0.0, 0.0, 0.5508], ["N", 0.1667, 0.3333, 0.5508], ["N", 0.3333, 0.6667, 0.5508], ["N", 0.3333, 0.1667, 0.5508], ["N", 0.5, 0.5, 0.5508], ["N", 0.6667, 0.8333, 0.5508], ["N", 0.5, 0.0, 0.5508], ["N", 0.6667, 0.3333, 0.5508], ["N", 0.8333, 0.6667, 0.5508], ["N", 0.8333, 0.1667, 0.5508], ["Ga", 0.0, 0.5, 0.5074], ["Ga", 0.1667, 0.8333, 0.5074], ["Ga", 0.0, 0.0, 0.5074], ["Ga", 0.1667, 0.3333, 0.5074], ["Ga", 0.3333, 0.6667, 0.5074], ["Ga", 0.3333, 0.1667, 0.5074], ["Ga", 0.5, 0.5, 0.5074], ["Ga", 0.6667, 0.8333, 0.5074], ["Ga", 0.5, 0.0, 0.5074], ["Ga", 0.6667, 0.3333, 0.5074], ["Ga", 0.8333, 0.6667, 0.5074], ["Ga", 0.8333, 0.1667, 0.5074], ["N", 0.1667, 0.6667, 0.4932], ["N", 0.3333, 1.0, 0.4932], ["N", 0.1667, 0.1667, 0.4932], ["N", 0.3333, 0.5, 0.4932], ["N", 0.5, 0.8333, 0.4932], ["N", 0.5, 0.3333, 0.4932], ["N", 0.6667, 0.6667, 0.4932], ["N", 0.8333, 1.0, 0.4932], ["N", 0.6667, 0.1667, 0.4932], ["N", 0.8333, 0.5, 0.4932], ["N", 0.0, 0.8333, 0.4932], ["N", 1.0, 0.3333, 0.4932], ["Ga", 0.1667, 0.6667, 0.4497], ["Ga", 0.3333, 1.0, 0.4497], ["Ga", 0.1667, 0.1667, 0.4497], ["Ga", 0.3333, 0.5, 0.4497], ["Ga", 0.5, 0.8333, 0.4497], ["Ga", 0.5, 0.3333, 0.4497], ["Ga", 0.6667, 0.6667, 0.4497], ["Ga", 0.8333, 1.0, 0.4497], ["Ga", 0.6667, 0.1667, 0.4497], ["Ga", 0.8333, 0.5, 0.4497], ["Ga", 0.0, 0.8333, 0.4497], ["Ga", 1.0, 0.3333, 0.4497], ["N", 0.0, 0.5, 0.4355], ["N", 0.1667, 0.8333, 0.4355], ["N", 0.0, 0.0, 0.4355], ["N", 0.1667, 0.3333, 0.4355], ["N", 0.3333, 0.6667, 0.4355], ["N", 0.3333, 0.1667, 0.4355], ["N", 0.5, 0.5, 0.4355], ["N", 0.6667, 0.8333, 0.4355], ["N", 0.5, 0.0, 0.4355], ["N", 0.6667, 0.3333, 0.4355], ["N", 0.8333, 0.6667, 0.4355], ["N", 0.8333, 0.1667, 0.4355], ["Ga", 0.0, 0.5, 0.3921], ["Ga", 0.1667, 0.8333, 0.3921], ["Ga", 0.0, 0.0, 0.3921], ["Ga", 0.1667, 0.3333, 0.3921], ["Ga", 0.3333, 0.6667, 0.3921], ["Ga", 0.3333, 0.1667, 0.3921], ["Ga", 0.5, 0.5, 0.3921], ["Ga", 0.6667, 0.8333, 0.3921], ["Ga", 0.5, 0.0, 0.3921], ["Ga", 0.6667, 0.3333, 0.3921], ["Ga", 0.8333, 0.6667, 0.3921], ["Ga", 0.8333, 0.1667, 0.3921], ["N", 0.1667, 0.6667, 0.3779], ["N", 0.3333, 1.0, 0.3779], ["N", 0.1667, 0.1667, 0.3779], ["N", 0.3333, 0.5, 0.3779], ["N", 0.5, 0.8333, 0.3779], ["N", 0.5, 0.3333, 0.3779], ["N", 0.6667, 0.6667, 0.3779], ["N", 0.8333, 1.0, 0.3779], ["N", 0.6667, 0.1667, 0.3779], ["N", 0.8333, 0.5, 0.3779], ["N", 0.0, 0.8333, 0.3779], ["N", 1.0, 0.3333, 0.3779], ["H", 0.3333, 1.0, 0.3553], ["H", 0.1667, 0.1667, 0.3553], ["H", 0.3333, 0.5, 0.3553], ["H", 0.5, 0.8333, 0.3553], ["H", 0.6667, 0.6667, 0.3553], ["H", 0.6667, 0.1667, 0.3553], ["H", 0.8333, 0.5, 0.3553], ["H", 0.0, 0.8333, 0.3553], ["H", 1.0, 0.3333, 0.3553], ["Ga", 0.0029, 0.4957, 0.0006], ["Ga", 0.1674, 0.8285, 0.0028], ["Ga", 0.9976, 0.9953, 0.0002], ["Ga", 0.167, 0.3282, 0.0001], ["Ga", 0.338, 0.6574, 0.0009], ["Ga", 0.327, 0.1615, 0.0005], ["Ga", 0.5117, 0.503, 0.9981], ["Ga", 0.6671, 0.8424, 0.9991], ["Ga", 0.4964, 0.994, 0.9996], ["Ga", 0.6657, 0.3236, 0.9993], ["Ga", 0.8399, 0.6688, 0.0022], ["Ga", 0.8361, 0.1648, 0.9985], ["N", 0.1706, 0.6607, 0.0144], ["N", 0.3344, 0.9984, 0.0147], ["N", 0.163, 0.1619, 0.015], ["N", 0.3381, 0.4899, 0.0145], ["N", 0.4974, 0.8303, 0.0144], ["N", 0.5006, 0.3307, 0.0125], ["N", 0.671, 0.6732, 0.0129], ["N", 0.8343, 0.001, 0.0149], ["N", 0.666, 0.1592, 0.0136], ["N", 0.8323, 0.4944, 0.0134], ["N", 0.0039, 0.8337, 0.0159], ["N", 0.0013, 0.3312, 0.0147], ["Ga", 0.1674, 0.6654, 0.0579], ["Ga", 0.3342, 0.0003, 0.0578], ["Ga", 0.1659, 0.1661, 0.0577], ["Ga", 0.3338, 0.4978, 0.0575], ["Ga", 0.5, 0.8334, 0.0576], ["Ga", 0.5, 0.3334, 0.0568], ["Ga", 0.6664, 0.6679, 0.0571], ["Ga", 0.8335, 0.0006, 0.0575], ["Ga", 0.6671, 0.1654, 0.0571], ["Ga", 0.8332, 0.4985, 0.0574], ["Ga", 0.0007, 0.8344, 0.0585], ["Ga", 0.0, 0.3325, 0.0575], ["N", 0.0, 0.5, 0.0718], ["N", 0.1667, 0.8333, 0.0718], ["N", 0.0, 0.0, 0.0718], ["N", 0.1667, 0.3333, 0.0718], ["N", 0.3333, 0.6667, 0.0718], ["N", 0.3333, 0.1667, 0.0718], ["N", 0.5, 0.5, 0.0718], ["N", 0.6667, 0.8333, 0.0718], ["N", 0.5, 0.0, 0.0718], ["N", 0.6667, 0.3333, 0.0718], ["N", 0.8333, 0.6667, 0.0718], ["N", 0.8333, 0.1667, 0.0718], ["Ga", 0.0, 0.5, 0.1153], ["Ga", 0.1667, 0.8333, 0.1153], ["Ga", 0.0, 0.0, 0.1153], ["Ga", 0.1667, 0.3333, 0.1153], ["Ga", 0.3333, 0.6667, 0.1153], ["Ga", 0.3333, 0.1667, 0.1153], ["Ga", 0.5, 0.5, 0.1153], ["Ga", 0.6667, 0.8333, 0.1153], ["Ga", 0.5, 0.0, 0.1153], ["Ga", 0.6667, 0.3333, 0.1153], ["Ga", 0.8333, 0.6667, 0.1153], ["Ga", 0.8333, 0.1667, 0.1153], ["N", 0.1667, 0.6667, 0.1295], ["N", 0.3333, 1.0, 0.1295], ["N", 0.1667, 0.1667, 0.1295], ["N", 0.3333, 0.5, 0.1295], ["N", 0.5, 0.8333, 0.1295], ["N", 0.5, 0.3333, 0.1295], ["N", 0.6667, 0.6667, 0.1295], ["N", 0.8333, 1.0, 0.1295], ["N", 0.6667, 0.1667, 0.1295], ["N", 0.8333, 0.5, 0.1295], ["N", 0.0, 0.8333, 0.1295], ["N", 1.0, 0.3333, 0.1295], ["Ga", 0.1667, 0.6667, 0.1729], ["Ga", 0.3333, 1.0, 0.1729], ["Ga", 0.1667, 0.1667, 0.1729], ["Ga", 0.3333, 0.5, 0.1729], ["Ga", 0.5, 0.8333, 0.1729], ["Ga", 0.5, 0.3333, 0.1729], ["Ga", 0.6667, 0.6667, 0.1729], ["Ga", 0.8333, 1.0, 0.1729], ["Ga", 0.6667, 0.1667, 0.1729], ["Ga", 0.8333, 0.5, 0.1729], ["Ga", 0.0, 0.8333, 0.1729], ["Ga", 1.0, 0.3333, 0.1729], ["N", 0.0, 0.5, 0.1871], ["N", 0.1667, 0.8333, 0.1871], ["N", 0.0, 0.0, 0.1871], ["N", 0.1667, 0.3333, 0.1871], ["N", 0.3333, 0.6667, 0.1871], ["N", 0.3333, 0.1667, 0.1871], ["N", 0.5, 0.5, 0.1871], ["N", 0.6667, 0.8333, 0.1871], ["N", 0.5, 0.0, 0.1871], ["N", 0.6667, 0.3333, 0.1871], ["N", 0.8333, 0.6667, 0.1871], ["N", 0.8333, 0.1667, 0.1871], ["Ga", 0.0, 0.5, 0.2305], ["Ga", 0.1667, 0.8333, 0.2305], ["Ga", 0.0, 0.0, 0.2305], ["Ga", 0.1667, 0.3333, 0.2305], ["Ga", 0.3333, 0.6667, 0.2305], ["Ga", 0.3333, 0.1667, 0.2305], ["Ga", 0.5, 0.5, 0.2305], ["Ga", 0.6667, 0.8333, 0.2305], ["Ga", 0.5, 0.0, 0.2305], ["Ga", 0.6667, 0.3333, 0.2305], ["Ga", 0.8333, 0.6667, 0.2305], ["Ga", 0.8333, 0.1667, 0.2305], ["N", 0.1667, 0.6667, 0.2447], ["N", 0.3333, 1.0, 0.2447], ["N", 0.1667, 0.1667, 0.2447], ["N", 0.3333, 0.5, 0.2447], ["N", 0.5, 0.8333, 0.2447], ["N", 0.5, 0.3333, 0.2447], ["N", 0.6667, 0.6667, 0.2447], ["N", 0.8333, 1.0, 0.2447], ["N", 0.6667, 0.1667, 0.2447], ["N", 0.8333, 0.5, 0.2447], ["N", 0.0, 0.8333, 0.2447], ["N", 1.0, 0.3333, 0.2447], ["H", 0.3333, 1.0, 0.2674], ["H", 0.1667, 0.1667, 0.2674], ["H", 0.3333, 0.5, 0.2674], ["H", 0.5, 0.8333, 0.2674], ["H", 0.6667, 0.6667, 0.2674], ["H", 0.6667, 0.1667, 0.2674], ["H", 0.8333, 0.5, 0.2674], ["H", 0.0, 0.8333, 0.2674], ["H", 1.0, 0.3333, 0.2674], ["O", 0.8823, 0.7065, 0.7136], ["Zr", 0.379, 0.0014, 0.6892], ["Be", 0.1645, 0.0148, 0.6737], ["O", 0.1042, 0.6337, 0.7492], ["Be", 0.2909, 0.4951, 0.6746], ["Be", 0.5828, 0.1351, 0.9406], ["O", 0.154, 0.5681, 0.7968], ["O", 0.8183, 0.7905, 0.7654], ["O", 0.9951, 0.6496, 0.8395], ["Be", 0.6669, 0.7182, 0.8468], ["Zr", 0.366, 0.3849, 0.8656], ["O", 0.028, 0.9988, 0.66], ["O", 0.9636, 0.9836, 0.9601], ["O", 0.5317, 0.0134, 0.6629], ["O", 0.4794, 0.9885, 0.9572], ["O", 0.1892, 0.224, 0.8844], ["O", 0.2974, 0.097, 0.7989], ["O", 0.8189, 0.4537, 0.725], ["O", 0.5882, 0.5268, 0.9562], ["Zr", 0.1255, 0.4542, 0.8843], ["Be", 0.751, 0.783, 0.8896], ["O", 0.4472, 0.594, 0.7891], ["Zr", 0.6378, 0.7999, 0.7782], ["Be", 0.243, 0.4082, 0.7312], ["O", 0.2766, 0.1253, 0.961], ["O", 0.5356, 0.1005, 0.8302], ["O", 0.1307, 0.9869, 0.7089], ["Zr", 0.0763, 0.1471, 0.9295], ["Zr", 0.489, 0.8064, 0.8689], ["O", 0.4354, 0.2356, 0.8591], ["Zr", 0.9218, 0.1507, 0.7491], ["O", 0.7046, 0.421, 0.8309], ["O", 0.5954, 0.4447, 0.7822], ["O", 0.2978, 0.5049, 0.9046], ["Be", 0.4854, 0.4825, 0.795], ["O", 0.1981, 0.4133, 0.8465], ["Zr", 0.0698, 0.7093, 0.7911], ["O", 0.0217, 0.4946, 0.9581], ["O", 0.6766, 0.9001, 0.9598], ["O", 0.8788, 0.6849, 0.9622], ["Be", 0.4942, 0.6561, 0.7195], ["O", 0.135, 0.368, 0.6651], ["Zr", 0.8927, 0.8657, 0.6902], ["Zr", 0.7439, 0.5983, 0.7459], ["Be", 0.0074, 0.3421, 0.9488], ["O", 0.4675, 0.1576, 0.9171], ["O", 0.4958, 0.4519, 0.9022], ["Be", 0.8722, 0.8146, 0.7976], ["O", 0.4002, 0.9318, 0.8774], ["O", 0.3236, 0.1493, 0.6644], ["O", 0.0735, 0.1094, 0.7606], ["O", 0.3003, 0.3032, 0.7273], ["O", 0.4709, 0.8158, 0.821], ["O", 0.404, 0.3796, 0.82], ["O", 0.4821, 0.6137, 0.8539], ["Zr", 0.4425, 0.3321, 0.6944], ["Zr", 0.1698, 0.7873, 0.8635], ["O", 0.1643, 0.8111, 0.9621], ["Be", 0.7346, 0.4914, 0.801], ["O", 0.2363, 0.8913, 0.7613], ["O", 0.593, 0.0511, 0.7226], ["O", 0.4996, 0.7985, 0.9143], ["Be", 0.969, 0.3217, 0.6755], ["Be", 0.8251, 0.147, 0.9246], ["O", 0.2396, 0.8463, 0.819], ["O", 0.9447, 0.4585, 0.6644], ["O", 0.5279, 0.8005, 0.7062], ["Be", 0.3661, 0.713, 0.6947], ["Zr", 0.4903, 0.2499, 0.8121], ["O", 0.9958, 0.3005, 0.913], ["O", 0.2002, 0.8883, 0.6633], ["Be", 0.171, 0.0744, 0.8789], ["O", 0.7613, 0.6747, 0.8682], ["Be", 0.8511, 0.3387, 0.7302], ["O", 0.6882, 0.8492, 0.8684], ["Be", 0.4937, 0.8869, 0.7299], ["Be", 0.579, 0.9308, 0.9372], ["O", 0.0052, 0.5496, 0.8911], ["Be", 0.8117, 0.9183, 0.9413], ["Zr", 0.823, 0.5329, 0.8669], ["O", 0.593, 0.6601, 0.7425], ["O", 0.1365, 0.3124, 0.9594], ["Zr", 0.8062, 0.5126, 0.6842], ["O", 0.1152, 0.3826, 0.7501], ["O", 0.8621, 0.5847, 0.7829], ["O", 0.3211, 0.8181, 0.7124], ["O", 0.6441, 0.2844, 0.9586], ["O", 0.533, 0.1432, 0.7749], ["O", 0.8491, 0.9977, 0.7146], ["O", 0.4122, 0.1518, 0.7179], ["Be", 0.2136, 0.7761, 0.7383], ["O", 0.1617, 0.9743, 0.8544], ["O", 0.1469, 0.0207, 0.9115], ["Zr", 0.4788, 0.6154, 0.9293], ["O", 0.3345, 0.548, 0.7113], ["O", 0.8469, 0.1767, 0.6587], ["O", 0.3896, 0.6298, 0.9638], ["O", 0.8635, 0.2071, 0.9587], ["O", 0.802, 0.2496, 0.7583], ["O", 0.8756, 0.0383, 0.9162], ["Zr", 0.4206, 0.9492, 0.7945], ["Zr", 0.0078, 0.6449, 0.9351], ["O", 0.6188, 0.4883, 0.7085], ["O", 0.4774, 0.8513, 0.7635], ["Zr", 0.7174, 0.0346, 0.6885], ["O", 0.696, 0.3361, 0.8875], ["O", 0.0279, 0.8687, 0.8025], ["O", 0.1534, 0.7988, 0.9082], ["O", 0.841, 0.6893, 0.6604], ["O", 0.733, 0.7588, 0.9235], ["O", 0.7315, 0.8773, 0.6641], ["Zr", 0.3175, 0.5899, 0.8204], ["Be", 0.6436, 0.1502, 0.753], ["O", 0.3259, 0.6493, 0.6633], ["Zr", 0.2262, 0.0882, 0.7473], ["Zr", 0.2803, 0.982, 0.9349], ["Be", 0.1707, 0.9733, 0.8188], ["O", 0.6341, 0.3519, 0.6635], ["O", 0.7978, 0.5586, 0.917], ["Zr", 0.604, 0.378, 0.9238], ["Zr", 0.5387, 0.1404, 0.8743], ["Be", 0.7557, 0.6479, 0.9405], ["O", 0.7265, 0.7578, 0.8148], ["Be", 0.1221, 0.5147, 0.763], ["O", 0.8965, 0.2571, 0.7084], ["O", 0.2642, 0.6648, 0.8614], ["O", 0.662, 0.0869, 0.9177], ["O", 0.7692, 0.006, 0.7741], ["O", 0.4096, 0.4492, 0.6627]]}, "structure_after_r2scan": {"lattice_angstrom": [[9.567, 5.524, 0.0], [-9.567, 5.524, 0.0], [0.0, 0.0, 45.062]], "sites_fractional": [["Ga", 0.9939, 0.4974, 0.6241], ["Ga", 0.1683, 0.8386, 0.6233], ["Ga", 0.0011, 0.0034, 0.62], ["Ga", 0.1607, 0.3381, 0.6248], ["Ga", 0.3318, 0.6689, 0.6233], ["Ga", 0.3318, 0.1678, 0.6224], ["Ga", 0.4863, 0.4953, 0.6238], ["Ga", 0.6727, 0.8367, 0.6242], ["Ga", 0.5047, 0.0031, 0.6211], ["Ga", 0.6605, 0.3348, 0.6231], ["Ga", 0.8322, 0.6712, 0.6201], ["Ga", 0.8341, 0.1694, 0.6188], ["N", 0.1626, 0.668, 0.6103], ["N", 0.3368, 0.0031, 0.6081], ["N", 0.1679, 0.1743, 0.609], ["N", 0.3266, 0.5016, 0.608], ["N", 0.5032, 0.8344, 0.6095], ["N", 0.4951, 0.3346, 0.6084], ["N", 0.6583, 0.664, 0.6096], ["N", 0.8337, 0.0006, 0.607], ["N", 0.6662, 0.172, 0.6078], ["N", 0.8296, 0.5008, 0.6086], ["N", 0.0024, 0.8361, 0.6072], ["N", 0.9994, 0.3379, 0.6072], ["Ga", 0.1657, 0.6665, 0.566], ["Ga", 0.3337, 0.0005, 0.565], ["Ga", 0.1675, 0.1691, 0.5654], ["Ga", 0.3321, 0.4998, 0.5654], ["Ga", 0.5005, 0.8329, 0.5656], ["Ga", 0.4994, 0.3338, 0.5652], ["Ga", 0.6643, 0.666, 0.5656], ["Ga", 0.8331, 0.9994, 0.5643], ["Ga", 0.6663, 0.1679, 0.5646], ["Ga", 0.8331, 0.4995, 0.5653], ["Ga", 0.001, 0.8336, 0.5644], ["Ga", 0.0014, 0.335, 0.5647], ["N", 0.0, 0.5, 0.5508], ["N", 0.1667, 0.8333, 0.5508], ["N", 0.0, 0.0, 0.5508], ["N", 0.1667, 0.3333, 0.5508], ["N", 0.3333, 0.6667, 0.5508], ["N", 0.3333, 0.1667, 0.5508], ["N", 0.5, 0.5, 0.5508], ["N", 0.6667, 0.8333, 0.5508], ["N", 0.5, 0.0, 0.5508], ["N", 0.6667, 0.3333, 0.5508], ["N", 0.8333, 0.6667, 0.5508], ["N", 0.8333, 0.1667, 0.5508], ["Ga", 0.0, 0.5, 0.5074], ["Ga", 0.1667, 0.8333, 0.5074], ["Ga", 0.0, 0.0, 0.5074], ["Ga", 0.1667, 0.3333, 0.5074], ["Ga", 0.3333, 0.6667, 0.5074], ["Ga", 0.3333, 0.1667, 0.5074], ["Ga", 0.5, 0.5, 0.5074], ["Ga", 0.6667, 0.8333, 0.5074], ["Ga", 0.5, 0.0, 0.5074], ["Ga", 0.6667, 0.3333, 0.5074], ["Ga", 0.8333, 0.6667, 0.5074], ["Ga", 0.8333, 0.1667, 0.5074], ["N", 0.1667, 0.6667, 0.4932], ["N", 0.3333, 1.0, 0.4932], ["N", 0.1667, 0.1667, 0.4932], ["N", 0.3333, 0.5, 0.4932], ["N", 0.5, 0.8333, 0.4932], ["N", 0.5, 0.3333, 0.4932], ["N", 0.6667, 0.6667, 0.4932], ["N", 0.8333, 1.0, 0.4932], ["N", 0.6667, 0.1667, 0.4932], ["N", 0.8333, 0.5, 0.4932], ["N", 0.0, 0.8333, 0.4932], ["N", 1.0, 0.3333, 0.4932], ["Ga", 0.1667, 0.6667, 0.4497], ["Ga", 0.3333, 1.0, 0.4497], ["Ga", 0.1667, 0.1667, 0.4497], ["Ga", 0.3333, 0.5, 0.4497], ["Ga", 0.5, 0.8333, 0.4497], ["Ga", 0.5, 0.3333, 0.4497], ["Ga", 0.6667, 0.6667, 0.4497], ["Ga", 0.8333, 1.0, 0.4497], ["Ga", 0.6667, 0.1667, 0.4497], ["Ga", 0.8333, 0.5, 0.4497], ["Ga", 0.0, 0.8333, 0.4497], ["Ga", 1.0, 0.3333, 0.4497], ["N", 0.0, 0.5, 0.4355], ["N", 0.1667, 0.8333, 0.4355], ["N", 0.0, 0.0, 0.4355], ["N", 0.1667, 0.3333, 0.4355], ["N", 0.3333, 0.6667, 0.4355], ["N", 0.3333, 0.1667, 0.4355], ["N", 0.5, 0.5, 0.4355], ["N", 0.6667, 0.8333, 0.4355], ["N", 0.5, 0.0, 0.4355], ["N", 0.6667, 0.3333, 0.4355], ["N", 0.8333, 0.6667, 0.4355], ["N", 0.8333, 0.1667, 0.4355], ["Ga", 0.0, 0.5, 0.3921], ["Ga", 0.1667, 0.8333, 0.3921], ["Ga", 0.0, 0.0, 0.3921], ["Ga", 0.1667, 0.3333, 0.3921], ["Ga", 0.3333, 0.6667, 0.3921], ["Ga", 0.3333, 0.1667, 0.3921], ["Ga", 0.5, 0.5, 0.3921], ["Ga", 0.6667, 0.8333, 0.3921], ["Ga", 0.5, 0.0, 0.3921], ["Ga", 0.6667, 0.3333, 0.3921], ["Ga", 0.8333, 0.6667, 0.3921], ["Ga", 0.8333, 0.1667, 0.3921], ["N", 0.1667, 0.6667, 0.3779], ["N", 0.3333, 1.0, 0.3779], ["N", 0.1667, 0.1667, 0.3779], ["N", 0.3333, 0.5, 0.3779], ["N", 0.5, 0.8333, 0.3779], ["N", 0.5, 0.3333, 0.3779], ["N", 0.6667, 0.6667, 0.3779], ["N", 0.8333, 1.0, 0.3779], ["N", 0.6667, 0.1667, 0.3779], ["N", 0.8333, 0.5, 0.3779], ["N", 0.0, 0.8333, 0.3779], ["N", 1.0, 0.3333, 0.3779], ["H", 0.3333, 1.0, 0.3553], ["H", 0.1667, 0.1667, 0.3553], ["H", 0.3333, 0.5, 0.3553], ["H", 0.5, 0.8333, 0.3553], ["H", 0.6667, 0.6667, 0.3553], ["H", 0.6667, 0.1667, 0.3553], ["H", 0.8333, 0.5, 0.3553], ["H", 0.0, 0.8333, 0.3553], ["H", 1.0, 0.3333, 0.3553], ["Ga", 0.0035, 0.4962, 0.0007], ["Ga", 0.1683, 0.8292, 0.0027], ["Ga", 0.9981, 0.9961, 0.0001], ["Ga", 0.1676, 0.3285, 0.0002], ["Ga", 0.3385, 0.6578, 0.0008], ["Ga", 0.3276, 0.1617, 0.0007], ["Ga", 0.5123, 0.5037, 0.9982], ["Ga", 0.6679, 0.8433, 0.9992], ["Ga", 0.4971, 0.9946, 0.9996], ["Ga", 0.6657, 0.3239, 0.9995], ["Ga", 0.8404, 0.6692, 0.0023], ["Ga", 0.8367, 0.1659, 0.9986], ["N", 0.1712, 0.6612, 0.0144], ["N", 0.3351, 0.9985, 0.0148], ["N", 0.1634, 0.1623, 0.015], ["N", 0.3388, 0.4906, 0.0145], ["N", 0.498, 0.8308, 0.0145], ["N", 0.5011, 0.3312, 0.0126], ["N", 0.6719, 0.6738, 0.013], ["N", 0.8352, 0.002, 0.0149], ["N", 0.6666, 0.1597, 0.0137], ["N", 0.833, 0.4946, 0.0134], ["N", 0.0048, 0.8345, 0.0158], ["N", 0.0022, 0.332, 0.0148], ["Ga", 0.1675, 0.6655, 0.0578], ["Ga", 0.3343, 0.0003, 0.0578], ["Ga", 0.1657, 0.1661, 0.0577], ["Ga", 0.3338, 0.4979, 0.0575], ["Ga", 0.5, 0.8335, 0.0575], ["Ga", 0.4999, 0.3335, 0.0568], ["Ga", 0.6667, 0.6681, 0.0571], ["Ga", 0.8337, 0.0008, 0.0575], ["Ga", 0.667, 0.1653, 0.0571], ["Ga", 0.8332, 0.4986, 0.0574], ["Ga", 0.0008, 0.8347, 0.0584], ["Ga", 0.0001, 0.3326, 0.0576], ["N", 0.0, 0.5, 0.0718], ["N", 0.1667, 0.8333, 0.0718], ["N", 0.0, 0.0, 0.0718], ["N", 0.1667, 0.3333, 0.0718], ["N", 0.3333, 0.6667, 0.0718], ["N", 0.3333, 0.1667, 0.0718], ["N", 0.5, 0.5, 0.0718], ["N", 0.6667, 0.8333, 0.0718], ["N", 0.5, 0.0, 0.0718], ["N", 0.6667, 0.3333, 0.0718], ["N", 0.8333, 0.6667, 0.0718], ["N", 0.8333, 0.1667, 0.0718], ["Ga", 0.0, 0.5, 0.1153], ["Ga", 0.1667, 0.8333, 0.1153], ["Ga", 0.0, 0.0, 0.1153], ["Ga", 0.1667, 0.3333, 0.1153], ["Ga", 0.3333, 0.6667, 0.1153], ["Ga", 0.3333, 0.1667, 0.1153], ["Ga", 0.5, 0.5, 0.1153], ["Ga", 0.6667, 0.8333, 0.1153], ["Ga", 0.5, 0.0, 0.1153], ["Ga", 0.6667, 0.3333, 0.1153], ["Ga", 0.8333, 0.6667, 0.1153], ["Ga", 0.8333, 0.1667, 0.1153], ["N", 0.1667, 0.6667, 0.1295], ["N", 0.3333, 1.0, 0.1295], ["N", 0.1667, 0.1667, 0.1295], ["N", 0.3333, 0.5, 0.1295], ["N", 0.5, 0.8333, 0.1295], ["N", 0.5, 0.3333, 0.1295], ["N", 0.6667, 0.6667, 0.1295], ["N", 0.8333, 1.0, 0.1295], ["N", 0.6667, 0.1667, 0.1295], ["N", 0.8333, 0.5, 0.1295], ["N", 0.0, 0.8333, 0.1295], ["N", 1.0, 0.3333, 0.1295], ["Ga", 0.1667, 0.6667, 0.1729], ["Ga", 0.3333, 1.0, 0.1729], ["Ga", 0.1667, 0.1667, 0.1729], ["Ga", 0.3333, 0.5, 0.1729], ["Ga", 0.5, 0.8333, 0.1729], ["Ga", 0.5, 0.3333, 0.1729], ["Ga", 0.6667, 0.6667, 0.1729], ["Ga", 0.8333, 1.0, 0.1729], ["Ga", 0.6667, 0.1667, 0.1729], ["Ga", 0.8333, 0.5, 0.1729], ["Ga", 0.0, 0.8333, 0.1729], ["Ga", 1.0, 0.3333, 0.1729], ["N", 0.0, 0.5, 0.1871], ["N", 0.1667, 0.8333, 0.1871], ["N", 0.0, 0.0, 0.1871], ["N", 0.1667, 0.3333, 0.1871], ["N", 0.3333, 0.6667, 0.1871], ["N", 0.3333, 0.1667, 0.1871], ["N", 0.5, 0.5, 0.1871], ["N", 0.6667, 0.8333, 0.1871], ["N", 0.5, 0.0, 0.1871], ["N", 0.6667, 0.3333, 0.1871], ["N", 0.8333, 0.6667, 0.1871], ["N", 0.8333, 0.1667, 0.1871], ["Ga", 0.0, 0.5, 0.2305], ["Ga", 0.1667, 0.8333, 0.2305], ["Ga", 0.0, 0.0, 0.2305], ["Ga", 0.1667, 0.3333, 0.2305], ["Ga", 0.3333, 0.6667, 0.2305], ["Ga", 0.3333, 0.1667, 0.2305], ["Ga", 0.5, 0.5, 0.2305], ["Ga", 0.6667, 0.8333, 0.2305], ["Ga", 0.5, 0.0, 0.2305], ["Ga", 0.6667, 0.3333, 0.2305], ["Ga", 0.8333, 0.6667, 0.2305], ["Ga", 0.8333, 0.1667, 0.2305], ["N", 0.1667, 0.6667, 0.2447], ["N", 0.3333, 1.0, 0.2447], ["N", 0.1667, 0.1667, 0.2447], ["N", 0.3333, 0.5, 0.2447], ["N", 0.5, 0.8333, 0.2447], ["N", 0.5, 0.3333, 0.2447], ["N", 0.6667, 0.6667, 0.2447], ["N", 0.8333, 1.0, 0.2447], ["N", 0.6667, 0.1667, 0.2447], ["N", 0.8333, 0.5, 0.2447], ["N", 0.0, 0.8333, 0.2447], ["N", 1.0, 0.3333, 0.2447], ["H", 0.3333, 1.0, 0.2674], ["H", 0.1667, 0.1667, 0.2674], ["H", 0.3333, 0.5, 0.2674], ["H", 0.5, 0.8333, 0.2674], ["H", 0.6667, 0.6667, 0.2674], ["H", 0.6667, 0.1667, 0.2674], ["H", 0.8333, 0.5, 0.2674], ["H", 0.0, 0.8333, 0.2674], ["H", 1.0, 0.3333, 0.2674], ["O", 0.8816, 0.7038, 0.7138], ["Zr", 0.3812, 0.0001, 0.6888], ["Be", 0.1655, 0.012, 0.6738], ["O", 0.1087, 0.6347, 0.7494], ["Be", 0.2934, 0.4947, 0.6746], ["Be", 0.5803, 0.1352, 0.9406], ["O", 0.1564, 0.569, 0.7973], ["O", 0.8206, 0.7849, 0.7662], ["O", 0.9986, 0.6505, 0.84], ["Be", 0.6704, 0.7236, 0.8472], ["Zr", 0.3674, 0.3871, 0.8658], ["O", 0.0297, 0.9974, 0.6601], ["O", 0.9645, 0.9839, 0.96], ["O", 0.5328, 0.011, 0.6628], ["O", 0.4793, 0.9884, 0.9574], ["O", 0.1892, 0.2262, 0.8837], ["O", 0.302, 0.096, 0.7991], ["O", 0.8216, 0.4522, 0.7252], ["O", 0.5888, 0.5276, 0.9565], ["Zr", 0.1275, 0.455, 0.8841], ["Be", 0.754, 0.7846, 0.89], ["O", 0.4526, 0.5974, 0.79], ["Zr", 0.6432, 0.8007, 0.7779], ["Be", 0.2477, 0.4083, 0.7316], ["O", 0.2787, 0.1238, 0.9614], ["O", 0.5363, 0.1008, 0.8308], ["O", 0.1304, 0.9839, 0.7089], ["Zr", 0.0755, 0.1481, 0.9291], ["Zr", 0.4905, 0.8085, 0.8694], ["O", 0.4373, 0.2374, 0.8596], ["Zr", 0.9271, 0.1519, 0.749], ["O", 0.7083, 0.4202, 0.8315], ["O", 0.5991, 0.4476, 0.7832], ["O", 0.3001, 0.5065, 0.9045], ["Be", 0.4885, 0.4847, 0.7958], ["O", 0.2029, 0.4183, 0.8463], ["Zr", 0.0715, 0.709, 0.7913], ["O", 0.0232, 0.4945, 0.9583], ["O", 0.6778, 0.9018, 0.9599], ["O", 0.8802, 0.6839, 0.9625], ["Be", 0.4977, 0.6551, 0.7195], ["O", 0.1373, 0.3679, 0.6651], ["Zr", 0.8938, 0.8635, 0.6903], ["Zr", 0.7457, 0.5938, 0.7464], ["Be", 0.0095, 0.3424, 0.9488], ["O", 0.4692, 0.1595, 0.9176], ["O", 0.4979, 0.4534, 0.9024], ["Be", 0.8762, 0.8186, 0.7983], ["O", 0.4013, 0.9336, 0.8785], ["O", 0.3246, 0.1478, 0.6645], ["O", 0.0769, 0.1087, 0.761], ["O", 0.3015, 0.301, 0.7274], ["O", 0.4716, 0.8195, 0.8219], ["O", 0.4072, 0.381, 0.8205], ["O", 0.4851, 0.6169, 0.8541], ["Zr", 0.4435, 0.3302, 0.6944], ["Zr", 0.1728, 0.7907, 0.8638], ["O", 0.1666, 0.8108, 0.9621], ["Be", 0.7383, 0.4894, 0.8014], ["O", 0.2388, 0.8924, 0.7611], ["O", 0.598, 0.0514, 0.7228], ["O", 0.4998, 0.7987, 0.9148], ["Be", 0.9719, 0.3218, 0.6756], ["Be", 0.8217, 0.1451, 0.9256], ["O", 0.2414, 0.8478, 0.8192], ["O", 0.9458, 0.4573, 0.6645], ["O", 0.5303, 0.7996, 0.7066], ["Be", 0.3691, 0.7127, 0.695], ["Zr", 0.4928, 0.2513, 0.8126], ["O", 0.0016, 0.3028, 0.9133], ["O", 0.202, 0.887, 0.6633], ["Be", 0.1732, 0.0774, 0.8786], ["O", 0.7629, 0.6763, 0.8684], ["Be", 0.8576, 0.3396, 0.7305], ["O", 0.6893, 0.8504, 0.8694], ["Be", 0.4962, 0.8873, 0.7302], ["Be", 0.5787, 0.9305, 0.9374], ["O", 0.0059, 0.5483, 0.8918], ["Be", 0.8128, 0.9188, 0.9415], ["Zr", 0.8257, 0.5346, 0.8673], ["O", 0.596, 0.6583, 0.7425], ["O", 0.1374, 0.3108, 0.9596], ["Zr", 0.8077, 0.5109, 0.6845], ["O", 0.1219, 0.3852, 0.7507], ["O", 0.8657, 0.5803, 0.7833], ["O", 0.3251, 0.8188, 0.7126], ["O", 0.6421, 0.2838, 0.9589], ["O", 0.5394, 0.1451, 0.7752], ["O", 0.851, 0.9961, 0.7145], ["O", 0.4135, 0.1489, 0.7177], ["Be", 0.2172, 0.7771, 0.7384], ["O", 0.1646, 0.9767, 0.8544], ["O", 0.1523, 0.0271, 0.9114], ["Zr", 0.4802, 0.6158, 0.9295], ["O", 0.3385, 0.547, 0.7113], ["O", 0.8474, 0.1761, 0.659], ["O", 0.3887, 0.6299, 0.9637], ["O", 0.8641, 0.2094, 0.9589], ["O", 0.8072, 0.2499, 0.7585], ["O", 0.8739, 0.0389, 0.9164], ["Zr", 0.4235, 0.9519, 0.7946], ["Zr", 0.0089, 0.6446, 0.9352], ["O", 0.6195, 0.4829, 0.7091], ["O", 0.481, 0.8528, 0.7638], ["Zr", 0.7195, 0.0328, 0.6886], ["O", 0.6984, 0.3377, 0.8881], ["O", 0.0311, 0.8692, 0.8027], ["O", 0.1493, 0.8008, 0.9081], ["O", 0.8419, 0.6871, 0.6606], ["O", 0.7354, 0.7603, 0.9239], ["O", 0.7316, 0.8751, 0.6642], ["Zr", 0.3215, 0.5955, 0.8207], ["Be", 0.6488, 0.1503, 0.7532], ["O", 0.3282, 0.6492, 0.6635], ["Zr", 0.2275, 0.0855, 0.747], ["Zr", 0.2808, 0.9818, 0.9348], ["Be", 0.1741, 0.9724, 0.8189], ["O", 0.6355, 0.3507, 0.6636], ["O", 0.7988, 0.5607, 0.9172], ["Zr", 0.6057, 0.3797, 0.9242], ["Zr", 0.5408, 0.1428, 0.8747], ["Be", 0.7588, 0.6497, 0.9406], ["O", 0.7321, 0.7678, 0.8156], ["Be", 0.1265, 0.5161, 0.7636], ["O", 0.9037, 0.2595, 0.7087], ["O", 0.2664, 0.6673, 0.8621], ["O", 0.6609, 0.0868, 0.918], ["O", 0.7742, 0.0056, 0.7734], ["O", 0.4127, 0.4499, 0.6628]]}, "definitions": "The barrier for holes is the channel's valence edge less the insulator's, and that for electrons is the insulator's conduction edge less the channel's. By our own rule, the glass's valence edge passes over one filled level for every 20 anions, which in oxides usually puts it 0.2 to 0.7 eV under the highest, and with nitrogen can put it further. Its conduction edge passes over up to as many empty levels that are spread over fewer than ten atoms.", "run_times": ["r²SCAN and HSE06 on the channel's crystal (4 atoms): 11 s on 16 vCPUs (Intel Xeon).", "melt, quench and vibrations of the glass with PET-MAD, 6 runs (115 atoms): 1,049 to 3,280 s each on 4 vCPUs (AMD EPYC, Intel Xeon).", "r²SCAN relaxation of the glass in the DFT code, 6 runs (115 atoms): 118 to 645 s each on 16 vCPUs (AMD EPYC, Intel Xeon).", "levels of the glass in the DFT code, once with HSE06 and twice with dielectric-dependent PBE0, 6 runs (115 atoms): 189 to 731 s each on 16 vCPUs (AMD EPYC, Intel Xeon).", "melt and quench of the insulator on the channel with PET-MAD, 10 runs (297 atoms): 646 to 1,842 s each on 16 vCPUs (AMD EPYC, Intel Xeon).", "r²SCAN relaxation of the stack in the DFT code, 10 runs (387 atoms): 262 to 684 s each on 16 vCPUs (AMD EPYC, Intel Xeon)."]}